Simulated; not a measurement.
{"property": "XPS core-level shifts at a defect", "host": "β-Ga₂O₃", "formula": "Ga2O3", "space_group": "C2/m", "defect": "C on a site of O", "symbol": "C_O(-2)", "charge": -2, "series": ["Core-level shifts of C in β-Ga₂O₃", "Core-level shifts of the host's atoms around a guest on a site of O in β-Ga₂O₃"], "method": "Every value is calculated by DFT, and not measured, in the plane-wave PAW program VASP 6.6.1. The cell has 170 sites, on a lattice from r²SCAN in our DFT code, with one mean-value k-point, a cutoff of 410 eV, a finer grid for the density than usual and the PAW files C, Ga_d_GW and O. The start is the lowest state of this charge in an earlier search of many sites, shapes and spins, in r²SCAN and HSE06. Its relaxation is in the meta-GGA r²SCAN, as a closed shell. That state's bonds, charges and core levels are used to choose at most three atoms, within 5.5 Å of the defect. On that structure, r²SCAN, the screened hybrid HSE06 and the GGA PBEsol give each one's binding energy as the difference of two total energies (ΔSCF), without and with a whole core hole. Its electron leaves the cell, the valence electrons relax, and the atoms and the other core electrons are held. The hole has no spin, and there is no spin–orbit coupling. Such an energy holds a constant of the PAW file, so only its shift is given, from a reference in the same supercell. Our own code aligns each cell with the perfect one by its far atoms' core levels, and takes out the potential of a charged defect's images, as Kumagai and Oba's point charges (Phys. Rev. B 89, 195205) in the crystal's calculated static permittivity. Bader charges are from critic2, with the smooth valence density summed in the whole density's basins, so they can differ from all-electron ones. The warm-ups start from neutral atoms' density, which in a charged cell draws a harmless warning from VASP's mixer (BRMIX).", "definitions": "A positive shift is to a higher binding energy. It's that between two peaks of one sample, with one Fermi level, in the limit of few defects. A defect that moves the Fermi level also moves all the peaks together, which isn't counted. A charged defect's own potential is counted, with no screening by free carriers or by a nearby defect of the other sign. The initial-state part is from the Kohn–Sham core level in the ground state, and the screening part is the rest, which is negative where the electrons screen the hole better than at the reference. The final state is the one that an SCF with a closed shell reached, and there are no satellites, widths or intensities. Few atoms lie beside a dilute defect, so a shift doesn't show that its peak could be seen. A small v is a vacancy.", "lab_check": "This method missed its lab check, whose mark was a mean miss of 25%. On 36 shifts of a host's atom with one or two known bonds changed, r²SCAN's mean miss was 0.63 eV, or 56% of the measured shifts' mean size (59% in HSE06 and 52% in PBEsol). Of the 34 that were measured at 0.3 eV or more, it gave 33 the right sign and 1 almost no shift, but it gave the smaller shift of Si–H in silicon the wrong sign. All are lines of O, C, Si, Ge or As, so no metal's line was checked, and none was measured at a lone defect in a bulk crystal. They are of the same bond at a surface, at an interface or in a film, where its strain, screening and charge differ. Our shift was too large in 13 of the 14 where our defect was charged (mostly O–H), and too small in 15 of the 22 where it was neutral. On 6 shifts between two forms of a guest, mostly in heavily doped or implanted samples, r²SCAN's mean miss was 2.55 eV (89%), with every sign right. Most of that miss is from two shifts in SiO₂ between forms of opposite charge, which it made about 2.5 times too large.", "known_error": "In our tests in r²SCAN, a cell about twice as large moved 35 shifts at 16 charged defects by a mean 0.02 eV (1.5% of their mean size) and at most 0.08, and 12 shifts at 6 neutral ones by a mean 0.04 eV (6%) and at most 0.15, at a deep defect in silicon. A cutoff of 600 eV with harder PAW files for the light elements moved 20 shifts by a mean 0.01 eV (0.7%). Like atoms' core levels in the perfect cells differ by up to 0.04 eV, and mostly by under 0.01, so a shift of under 0.1 eV means little. Searching 61 defects again, with three times the random moves, found a lower state at 7 of their 183 stable charges (4%).", "lines": [{"line": "C 1s", "atom": "C1", "which": "the defect's own C", "neighbours_in_r²SCAN": "4 Ga at 1.86 to 1.95 Å", "Bader_charge_in_r²SCAN_e": -1.52, "against": "the line of C_i(+4) in the same crystal", "note": "With the hole in the reference the lowest empty level lies only 0.03 eV in r²SCAN above the highest filled one, at this k-point, and the far atoms feel only part of the charge that they do of a hole in the perfect crystal (50% in r²SCAN). So some charge may have fallen towards that hole, or another final state may lie close by, and this shift is less sure.", "shift_eV": {"r²SCAN": -12.04, "HSE06": -12.59}, "no_value": {"PBEsol": "Its reference gave no value. With the core hole, the far atoms feel about half of the usual charge or less, by a rough test of ours. So unless a filled defect level is only polarised, the valence band may have given the defect much of an electron, leaving a hole spread over the cell, whose energy this cell can't give."}, "agreement_between_methods": "The two methods agree on the sign. They span 0.55 eV, or 4% of their mean size.", "parts_in_r²SCAN_eV": {"initial_state": -10.78, "screening": -1.26}, "alignment_and_images_included_in_r²SCAN_eV": -1.8, "reference_sites_in_r²SCAN": [{"neighbours": "3 O at 1.29 to 1.30 Å", "Bader_charge_e": 2.3}]}, {"line": "Ga 2p", "atom": "Ga3", "which": "the Ga whose bonds the defect changes most, or one of several such, which is on or near a site of its own, 1.9 Å from the nearest part of the defect", "neighbours_in_r²SCAN": "1 C at 1.92 Å and 5 O at 1.97 to 2.32 Å", "Bader_charge_in_r²SCAN_e": 1.76, "against": "the line of Ga on the same kind of site in the perfect crystal", "shift_eV": {"r²SCAN": -1.56, "HSE06": -1.63, "PBEsol": -1.48}, "shift_from_the_mean_line_of_all_its_sites_eV": {"r²SCAN": -1.61, "HSE06": -1.68, "PBEsol": -1.54}, "agreement_between_methods": "The three methods agree on the sign. They span 0.15 eV, or 10% of their mean size.", "parts_in_r²SCAN_eV": {"initial_state": -1.24, "screening": -0.32}, "alignment_and_images_included_in_r²SCAN_eV": -0.58, "reference_sites_in_r²SCAN": [{"share": 0.5, "neighbours": "4 O at 1.84 to 1.87 Å", "Bader_charge_e": 1.91, "shift_from_the_mean_eV": 0.04}, {"is_this_atom's": true, "share": 0.5, "neighbours": "6 O at 1.94 to 2.08 Å", "Bader_charge_e": 2.0, "shift_from_the_mean_eV": -0.04}]}, {"line": "O 1s", "atom": "O7", "which": "the O whose bonds the defect changes most, or one of several such, which is on or near a site of its own, 2.8 Å from the nearest part of the defect", "neighbours_in_r²SCAN": "4 Ga at 1.81 to 2.32 Å", "Bader_charge_in_r²SCAN_e": -1.32, "against": "the line of O on the same kind of site in the perfect crystal", "shift_eV": {"r²SCAN": -1.44, "HSE06": -1.47, "PBEsol": -1.38}, "shift_from_the_mean_line_of_all_its_sites_eV": {"r²SCAN": -1.34, "HSE06": -1.37, "PBEsol": -1.27}, "agreement_between_methods": "The three methods agree on the sign. They span 0.09 eV, or 6% of their mean size.", "parts_in_r²SCAN_eV": {"initial_state": -1.42, "screening": -0.02}, "alignment_and_images_included_in_r²SCAN_eV": -0.57, "reference_sites_in_r²SCAN": [{"is_this_atom's": true, "share": 0.33, "neighbours": "4 Ga at 1.87 to 2.08 Å", "Bader_charge_e": -1.31, "shift_from_the_mean_eV": 0.1}, {"share": 0.33, "neighbours": "3 Ga at 1.84 to 1.94 Å", "Bader_charge_e": -1.3, "shift_from_the_mean_eV": 0.12}, {"share": 0.33, "neighbours": "3 Ga at 1.84 to 1.94 Å", "Bader_charge_e": -1.3, "shift_from_the_mean_eV": -0.22}]}], "structure_in_r²SCAN": {"shape": "One C lies on a 4-fold site of O, with 4 Ga at 1.86 to 1.95 Å. The site of O that holds C is of kind 1 of 3, which has 4 Ga at 1.87 to 2.07 Å in the perfect crystal.", "largest_force_eV_per_Å": 0.03, "triplet_above_the_closed_shell_at_this_structure_and_k_point_eV": 2.23, "nearest_and_most_shifted_atoms": {"columns": "atom, x, y and z (Å from the defect's middle), Bader charge (e), and initial-state shift (eV; C 1s, Ga 2p and O 1s) from its own site in the perfect crystal, or for one of the defect's own atoms from its reference", "rows": ["C1 0.000 0.000 0.000 -1.52 -10.78", "Ga2 1.348 0.008 -1.288 +1.65 -1.42", "Ga3 -1.733 0.002 -0.825 +1.76 -1.24", "Ga4 -0.139 1.440 1.311 +1.79 -1.36", "Ga5 -0.142 -1.437 1.315 +1.80 -1.37", "O6 -0.612 0.003 2.643 -1.31 -1.24", "O7 -2.097 -1.708 0.693 -1.32 -1.42", "O8 -2.094 1.715 0.687 -1.32 -1.42", "O9 1.831 1.547 1.758 -1.30 -0.94", "O10 1.827 -1.541 1.768 -1.30 -0.94", "O11 -1.566 -1.601 -1.957 -1.31 -0.91", "O12 -1.563 1.605 -1.961 -1.31 -0.90", "O13 2.444 -1.532 -1.125 -1.31 -0.87", "O14 2.446 1.545 -1.130 -1.31 -0.86", "O15 0.040 -3.162 -0.087 -1.31 -0.94", "O16 0.046 3.169 -0.103 -1.31 -0.94"]}, "references": {"C_i(+4)": "One C lies between the sites, with 3 O at 1.29 to 1.30 Å. Of the host's other atoms, these have drawn apart: Ga–O from 1.94 to 2.81 Å and Ga–O from 1.94 to 2.80 Å."}, "primitive_cell_Å": ["0.0000 3.0398 0.0000", "-1.3888 0.0000 5.6410", "6.1283 -1.5199 0.0022"], "supercell_matrix": [[-2, -2, -1], [-4, 1, 0], [1, -1, -2]], "nearest_image_Å": 12.6}, "run_times": ["r²SCAN relaxation in VASP, with core levels and a triplet's single point, 2 runs (170 to 171 atoms): 1,314 to 2,735 s each on 16 vCPUs (AMD EPYC, Intel Xeon).", "r²SCAN relaxation of the perfect cell in VASP, with core levels (170 atoms): 1,010 s on 16 vCPUs (AMD EPYC).", "r²SCAN single point in VASP, and its Bader charges in critic2, 3 runs (170 to 171 atoms): 614 to 634 s each on 16 vCPUs (AMD EPYC).", "r²SCAN single points without a core hole and with each, in VASP, from a semilocal warm-up, 4 runs (170 to 171 atoms): 1,274 to 2,211 s each on 16 vCPUs (AMD EPYC).", "HSE06 single point without a core hole, in VASP, from a semilocal warm-up, 3 runs (170 to 171 atoms): 1,818 to 5,045 s each on 16 vCPUs (AMD EPYC, Intel Xeon).", "HSE06 single point with a core hole, in VASP, from a semilocal warm-up, 9 runs (170 to 171 atoms): 2,048 to 4,410 s each on 16 vCPUs (AMD EPYC, Intel Xeon).", "PBEsol single points without a core hole and with each, in VASP, from a semilocal warm-up, 4 runs (170 to 171 atoms): 679 to 1,480 s each on 16 vCPUs (AMD EPYC, Intel Xeon).", "PBEsol single point without a core hole, in VASP, from a semilocal warm-up (170 atoms): 371 s on 16 vCPUs (AMD EPYC)."]}